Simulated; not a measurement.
{"formula": "Rb2SrThS4", "space_group": "P2/m", "property": "Bader charges", "method": {"name": "r²SCAN+rVV10, with Bader's analysis of the density", "program": "our DFT code", "known_error": "In our tests on over 100 crystals, our DFT code's and VASP's mean charges of an element differed by 0.01 e in the median, and by about 0.3 e at most, in perchlorates, where our DFT code's match a calculation with all the electrons."}, "notes": ["A Bader charge is not an oxidation state: in a salt it's usually smaller, and in an alloy it also counts how the atoms share the space.", "Our own script averages the atoms' charges, and gives any maximum of the density on a bond between two like atoms of a non-metal or metalloid to those atoms.", "The values leave out spin–orbit coupling.", "The remaining notes are on the crystal's structure and ground state.", "The gap in r²SCAN+rVV10 is typically 20 to 30% too narrow, by our tests."], "values": {"mean_charges_e": {"Rb": 0.8, "Sr": 1.52, "Th": 2.37, "S": -1.37}, "mean_basin_volumes_Å3": {"Rb": 28.6, "Sr": 18.9, "Th": 21.4, "S": 35.8}}, "structure": {"cell": {"a": 7.405, "b": 4.277, "c": 7.987, "beta": 107.87}, "sites": [["Rb", "1a", 0, 0, 0], ["Rb", "1e", 0.5, 0.5, 0], ["Sr", "1f", 0, 0.5, 0.5], ["Th", "1g", 0.5, 0, 0.5], ["S", "2m", 0.2556, 0, 0.701], ["S", "2n", 0.2831, 0.5, 0.3007]], "relaxed_in": "r²SCAN+rVV10", "starting_structure": "a calculated one from the Alexandria database"}, "ground_state": {"method": "r²SCAN+rVV10", "program": "our DFT code", "energy_above_hull_meV_per_atom": 1, "magnetic_order": "none"}, "run_times": {"this_property": ["Our DFT code, r²SCAN+rVV10 single point with Bader charges (8 atoms, 168 k-points): 28 s on 4 vCPUs (Intel Xeon)."]}}